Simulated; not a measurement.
{"formula": "La5GeBi2", "space_group": "Pbam", "property": "altermagnetism and spin splitting", "method": {"name": "r²SCAN+rVV10", "program": "dft", "known_error": "Its classing of a given order agreed with a second analysis for all 137 antiferromagnets in our tests, so it is as sure as the calculated order and structure."}, "notes": ["The values leave out spin–orbit coupling."], "caution": "The crystal's structure or ground state is in some doubt; see the notes after the results.", "values": {"is_altermagnet": false, "largest_spin_moment_within_a_sphere_μB": 0.06}, "structure": {"cell": {"a": 8.614, "b": 13.128, "c": 4.677}, "sites": [["La", "2a", 0, 0, 0], ["La", "4g", 0.1363, 0.2935, 0], ["La", "4h", 0.2049, 0.5618, 0.5], ["Ge", "2c", 0, 0.5, 0], ["Bi", "4h", 0.0864, 0.8235, 0.5]], "relaxed_in": "r²SCAN+rVV10", "starting_structure": "a calculated one from the Alexandria database"}, "ground_state": {"method": "r²SCAN+rVV10", "program": "dft", "energy_above_hull_meV_per_atom": 22, "magnetic_order": "antiferromagnetic"}, "notes_on_the_results": {"notes": ["In the calculated order, spins are opposed in all of the La3–La3 pairs at 3.88 Å and in none of the La2–La3 pairs at 4.07 Å. An element's sites are numbered as they come in the structure. The real crystal's pattern can be another.", "It isn't an altermagnet, since an inversion takes one spin's atoms to the other's, which makes the two spins' bands the same at every k-point. None of the orders that were searched is one.", "The remaining notes are on the crystal's structure and ground state.", "The crystal lies 22 meV per atom above another structure of this formula, one built by analogy with a form of Ce₅GeBi₂, in space group Pnma.", "DFT often gives a metal weak moments that the real one lacks, so this one's may not be real."]}}